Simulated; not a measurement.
{"formula": "YPtCrO6", "space_group": "P-31c", "property": "relaxed structure and formation energy", "method": {"name": "r²SCAN", "program": "our DFT code", "known_error": "On oxides and halides in our tests, it missed measured formation enthalpies by 0.07 eV per atom and volumes by 1% on average. Its competing phases and elements may have used one too. Put on one zero, their energies agreed within 0.13 meV per atom in nine of ten, but about one magnetic run in fifty ended in another state."}, "notes": ["A learned potential took the relaxation's first steps, and DFT finished it. No distortion of lower symmetry was looked for, except any that an order of spins or orbitals brings, so the crystal may be unstable against one.", "The values with spin–orbit coupling rest on a further run, with no atom moved and the spins started along c. All the others leave it out. In our tests on six compounds, our DFT code and VASP differed by 0.01 eV per atom on average in the coupling's effect on the formation energy.", "The hull is built from a list of measured and predicted phases of these elements, in the same method. Most of those were relaxed by a learned potential and then loosely by DFT, which in a few left the potential's cell as it was.", "In our tests the cohesive energies of 22 transition metals missed by 0.4 eV per atom on average, and a compound carries its elements' errors in proportion.", "The states at the Fermi level are averaged over about 0.1 eV.", "Our list of phases has no other structure of this formula, so none was compared.", "Without a U, r²SCAN can turn an insulating oxide or halide with moments into a metal.", "r²SCAN can give a metal moments that are too large, or that the real one lacks, and can choose the wrong order."], "values": {"formation_energy_eV_per_atom": -1.988, "energy_above_hull_meV_per_atom": 146, "cohesive_energy_eV_per_atom": 5.36, "band_gap_eV": 0.0, "states_at_fermi_level_per_eV_per_atom": 0.4, "unenhanced_sommerfeld_coefficient_mJ_per_K2_per_mol_of_atoms": 0.93, "density_g_per_cm3": 6.69, "volume_Å3_per_atom": 11.91, "magnetic_order": "ferromagnetic", "kind_of_order_is_decided_in_this_method": true, "net_moment_μB_per_formula_unit": 1.0, "formation_energy_with_spin_orbit_eV_per_atom": -2.002, "band_gap_with_spin_orbit_eV": 0.0, "states_at_fermi_level_with_spin_orbit_per_eV_per_atom": 0.45, "dimensions_of_bonding": 3, "is_polar": false, "nearest_neighbours_Å": {"Cr–O": 1.88, "Pt–O": 1.98, "Y–O": 2.29}, "neighbours": {"Y": "6 O at 2.29 Å [YO₆ octahedron]", "Pt": "6 O at 1.98 Å [PtO₆ octahedron, angles 79 to 94°]", "Cr": "6 O at 1.88 Å [CrO₆ octahedron, angles 84 to 93°]", "O": "1 Cr at 1.88 Å, 1 Pt at 1.98 Å (Cr–O–Pt 99°) and 1 Y at 2.29 Å"}, "shortest_distances_of_other_pairs_Å": {"Pt–Cr": 2.93, "Y–Pt": 3.79, "Y–Cr": 3.79}, "lowest_mixture_of_other_formulas": [{"formula": "Y2Pt2O7", "space_group": "Fd-3m", "share_of_atoms": 0.407, "formation_energy_eV_per_atom": -2.247, "structure_is_from": "the Materials Project"}, {"formula": "Y2Cr3O12", "space_group": "Pba2", "share_of_atoms": 0.315, "formation_energy_eV_per_atom": -2.49, "structure_is_by_analogy": true}, {"formula": "PtCrO4", "space_group": "I4_1md", "share_of_atoms": 0.222, "formation_energy_eV_per_atom": -1.409, "structure_is_from": "OQMD"}, {"formula": "CrO2", "space_group": "P4_2/mnm", "share_of_atoms": 0.056, "formation_energy_eV_per_atom": -2.185, "structure_is_from": "the Materials Project"}], "energy_above_that_mixture_meV_per_atom": 146}, "structure": {"cell": {"a": 5.076, "c": 9.611}, "sites": [["Y", "2b", 0, 0, 0], ["Pt", "2c", "1/3", "2/3", 0.25], ["Cr", "2d", "2/3", "1/3", 0.25], ["O", "12i", 0.015, 0.3718, 0.6405]], "relaxed_in": "r²SCAN", "before_relaxation": {"source": "a calculated one from the Open Quantum Materials Database", "space_group": "P-31c", "cell": {"a": 5.129, "c": 9.58}, "sites": [["Y", "2b", 0, 0, 0], ["Pt", "2c", "1/3", "2/3", 0.25], ["Cr", "2d", "2/3", "1/3", 0.25], ["O", "12i", 0.0046, 0.3627, 0.6377]]}}, "notes_on_the_results": {"notes": ["Through its 6 O, Y shares corners with 6 Pt and 6 Cr. Through its 6 O, Pt shares edges with 3 Cr, and corners with 6 Y. Through its 6 O, Cr shares edges with 3 Pt, and corners with 6 Y.", "The formation energy is relative to hcp Y (ferromagnetic in r²SCAN, unlike the real metal; the moments lower that metal by about 40 meV per Y atom), fcc Pt, antiferromagnetic bcc Cr and O₂ molecules.", "A distortion to a lower symmetry strains the crystal by up to 0.5% and shifts atoms by up to 0.02 Å, which is averaged out in the structure that is given. Before that averaging, Cr has 6 O (2 at 1.86, 2 at 1.87 and 2 at 1.91 Å)."]}, "run_times": {"relaxation_and_ground_state": ["The learned potential PET-OMat, first guess at the structure, which DFT may not use (18 atoms): 15 s on 4 vCPUs (AMD EPYC).", "Our DFT code, r²SCAN single point, 3 runs (18 atoms): from 14 s (196 k-points, light settings) to 18 s (108 k-points, spin-polarised, light settings) on 4 vCPUs (AMD EPYC), summing to 47 s.", "Our DFT code, r²SCAN single point, 33 runs (spin-polarised): from 7 s (18 atoms, 196 k-points, light settings) to 1.9 min (36 atoms, 300 k-points) on 16 vCPUs (AMD EPYC), summing to 14 min.", "Our DFT code, r²SCAN relaxation, 7 runs (spin-polarised): from 22 s (18 atoms, 256 k-points, 6 steps) to 2.2 min (36 atoms, 90 k-points, 10 steps) on 16 vCPUs (AMD EPYC), summing to 6.7 min.", "Our DFT code, r²SCAN single point with band energies, 3 runs (18 atoms, 432 k-points, spin-polarised): from 37 s (bands at 37 k-points) to 62 s (bands at 310 k-points) on 16 vCPUs (AMD EPYC), summing to 2.3 min.", "Our DFT code, r²SCAN single point with density of states (18 atoms, 108 k-points, 864-point k-mesh for the density of states, spin-polarised): 35 s on 16 vCPUs (AMD EPYC).", "Our DFT code, r²SCAN+SOC single point with density of states (18 atoms, 108 k-points, 864-point k-mesh for the density of states): 5.1 min on 16 vCPUs (AMD EPYC).", "Together these used 7.7 vCPU-hours."]}}